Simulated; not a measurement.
{"property": "hyperfine couplings of a paramagnetic defect, as ESR and ENDOR would see them", "host": "monoclinic ZrO₂", "formula": "ZrO2", "defect": "Te on a site of O", "symbol": "Te_O", "charge": 1, "spin_S": "1/2", "lies_on": "site 2 of O's 2 kinds (3 Zr at a mean 2.09 Å in the crystal)", "method": "Every coupling is calculated by DFT, and not measured, in the plane-wave PAW program VASP 6.6.1 (a patched build), with the tensors as in Szász, Hornos, Marsman and Gali (Phys. Rev. B 88, 075202). Each is under its method's name: the screened hybrid HSE06; DD-PBE0, an unscreened hybrid with a share of 1/ε∞ = 0.206 of exact exchange (with ε∞ from r²SCAN in our DFT code); the meta-GGA r²SCAN; or the GGA PBEsol. With less exact exchange a trapped carrier tends to spread further. The cell has 144 sites, on r²SCAN's lattice from our DFT code, with the Γ point alone, a cutoff of 400 eV and the PAW files O, Te_GW and Zr_sv_GW. The starting structure and the spin came from an earlier search over sites, shapes and spins, in r²SCAN and HSE06 in our DFT code. HSE06 relaxed it at that spin, aiming at forces under 0.05 eV/Å. Each method was then made self-consistent at that one structure and spin, from HSE06's orbitals. The contact term includes VASP's perturbative term for the core's polarisation at O, which VASP finds with a GGA's potential in every method. It leaves out the frozen core's polarisation at Te and Zr. The calculation is scalar-relativistic, with no spin–orbit coupling, and so has no g shift and no orbital term. It has no vibrations either. Nuclear spins, moments and abundances are from EasySpin's table, after Stone (IAEA INDC(NDS)-0658 and 0650).", "lab_check": "For nuclei other than transition-metal guests' own, the method passed its check against 73 measured couplings of 45 centres: HSE06's median error in a coupling's size was 7%, with 65 within 30%. DD-PBE0's was 7%, r²SCAN's 10% and PBEsol's 19%. HSE06's median error in 16 measured quadrupole couplings' sizes was 8%, and 58 of 71 centres had the point group of their source's model. Signs weren't checked, and many of the measured values were read from abstracts or from others' tables. Another 8 measured centres have no finished calculation.", "known_error": "In tests in HSE06 on a few centres, the largest coupling of the atom with the most spin changed by up to 7% in a cell twice as large (5 centres, in SiC, AlN, Si₃N₄ and HfO₂), by up to 3% with a higher cutoff and finer grids (9 centres), and by under 1% when relaxed further (10). In the first two of those tests, weaker couplings changed by up to 11% and 6%. All of those were at the Γ point. For five more centres in smaller cells of InGaZnO₄, In₂O₃ and ZnO, three of them at a mean-value point, the higher cutoff and finer grids changed none by over 4%. In narrower gaps the spin reaches further, and the errors are larger: for Se⁺ in Si, in PBEsol, 512 sites on a mesh changed the nearest Si's coupling by about 20%, and a weaker one by over a factor of two. Each PAW file was tested on a few small radicals or free ions, against all-electron X2C in PySCF in the same functional, with the coupling's operator by our own code. Each isotope below has VASP's error in a for the worst test with s-like spin, and for the worst with pure p or d spin, whose a comes from polarisation alone, where there was such a test. Those errors are percentages of the all-electron HSE06 value, and a positive one lies on the side away from zero. With p or d spin, much of r²SCAN's and PBEsol's difference from HSE06 in a is this error in the core's treatment, so b and the atoms' spins compare the functionals more fairly. The field gradients weren't tested in that way. Quadrupole couplings of B, Zn, Ga, Ge and In may be somewhat off. Searching 47 defects again, with three times the random moves, found a state that was over 0.1 eV lower at 5 of their 154 stable charges (3%), all in oxides.", "definitions": "Couplings are for H = S·A·I, with the state's whole spin S, and include the sign of the isotope's magnetic moment. The isotropic part a is the contact term. The axial part b is half of the dipolar principal value of largest size, so an axial tensor has a + 2b along its axis and a − b across it. At g = 2, 28.0 MHz splits a line by 1 mT. Vzz is the electric field gradient's principal value of largest size, and η is |Vxx − Vyy|/|Vzz|. In the methods other than HSE06, b and Vzz are from the principal values whose axes lie nearest to HSE06's. An atom's spin is the net spin, in electrons, of all the space that is nearer to it than to any other atom, so a vacancy's is shared among its neighbours. The parts by angular momentum are those within its PAW sphere, which misses much of a diffuse orbital and can take in some of a neighbour's. Places are in Å from the defect's middle. They and the axes are in the Cartesian frame of the primitive cell below. A small v is a vacancy.", "notes": ["In the search this charge was never the lowest, at any Fermi level in the gap, so it would be seen only out of equilibrium, as after light or irradiation.", "A list of an atom's neighbours stops at twelve, so more can lie within its range of lengths.", "A small a of Zr is rough, and wasn't used in finding the point group. The couplings were calculated with VASP's fine grid doubled. "], "structure_in_HSE06": {"in_words": "One Te lies between the sites, with 8 O at 2.40 to 3.02 Å and 4 Zr at 2.60 to 2.96 Å. A 3-fold site of O is empty, 1.13 Å from the Te.", "atoms_as_element_x_y_z_spin": ["Te -0.10 -0.31 0.46 0.45", "Zr -0.65 -0.40 -2.44 0.02", "O 0.80 -2.53 0.42 0.16", "Zr -1.31 2.12 0.33 0.13", "O -2.13 0.85 -1.40 0.00", "Zr 2.35 -0.85 -0.23 0.00", "O 1.19 -1.39 -2.05 0.02", "O -0.52 1.45 2.39 0.09", "O 0.54 1.14 -3.02 0.00", "O 0.60 2.85 0.51 0.03", "Zr -1.54 -0.34 2.91 -0.01", "O -2.28 -1.87 1.50 0.01", "O -1.77 -1.97 -1.19 0.05", "O 0.19 -1.50 3.20 0.00", "O -2.78 0.78 1.26 0.00"]}, "spin_on_all_atoms_by_element": {"HSE06": {"O": 0.41, "Te": 0.45, "Zr": 0.14}, "DD-PBE0": {"O": 0.41, "Te": 0.45, "Zr": 0.14}, "r²SCAN": {"O": 0.42, "Te": 0.43, "Zr": 0.15}, "PBEsol": {"O": 0.43, "Te": 0.4, "Zr": 0.16}}, "isotopes": {"¹²⁵Te": {"I": "1/2", "γ/2π_MHz/T": -13.545, "natural_abundance_percent": 7.07, "tests_on_radicals": {"with s-like spin": {"all_electron_a_in_HSE06_MHz": -3150, "VASP's_error_percent": {"HSE06": -4, "r²SCAN": -17, "PBEsol": 0}}, "with pure p spin": {"all_electron_a_in_HSE06_MHz": 307, "VASP's_error_percent": {"HSE06": 92, "r²SCAN": 212, "PBEsol": 50}}, "VASP's_error_in_b_in_HSE06_percent": 3}}, "¹⁷O": {"I": "5/2", "γ/2π_MHz/T": -5.774, "Q_barn": -0.0256, "natural_abundance_percent": 0.038, "tests_on_radicals": {"with s-like spin": {"all_electron_a_in_HSE06_MHz": -275, "VASP's_error_percent": {"HSE06": 3, "r²SCAN": 15, "PBEsol": 6}}, "with pure p spin": {"all_electron_a_in_HSE06_MHz": -58.8, "VASP's_error_percent": {"HSE06": 5, "r²SCAN": 69, "PBEsol": 19}}, "VASP's_error_in_b_in_HSE06_percent": 2}}, "⁹¹Zr": {"I": "5/2", "γ/2π_MHz/T": -3.975, "Q_barn": -0.176, "natural_abundance_percent": 11.22, "tests_on_radicals": {"with pure d spin": {"all_electron_a_in_HSE06_MHz": 241, "VASP's_error_percent": {"HSE06": 16, "r²SCAN": 58}}, "with s-like spin": {"all_electron_a_in_HSE06_MHz": -255, "VASP's_error_percent": {"HSE06": -12, "r²SCAN": -9, "PBEsol": -10}}, "VASP's_error_in_b_in_HSE06_percent": 0}}}, "about_the_shells": "No symmetry was imposed on the runs. The approximate point group has those of the crystal's operations that keep the nearby atoms within 0.07 Å (0.2 Å in a flexible network, if its bonds match), and the main spins and their couplings within 15%, in HSE06 or on a mesh if one was run. Spins and tensors are averaged over it, since the supercell and its k-point often have less symmetry than the defect. Where they split like nuclei by more than that, the group found is too low. A shell is the nuclei of one element that lie about as far from the defect's middle and whose principal values match within about 5% of the largest, by symmetry or by chance. Its values are their mean, and its place, neighbours and axis are those of one of them. Only the defect's own atoms, those with the most spin and the most strongly coupled are given, and none that lies nearly as close to the defect's image in the next cell. The values are for one frozen structure, whose spin can be gathered on fewer atoms than ESR finds. A real centre that hops or tunnels between like distortions shows their average, and one on another of the host's sites may differ.", "approximate_point_group": "C1", "shells": [{"nucleus": "¹²⁵Te", "count": 1, "role": "the defect's own and the one with the most spin in HSE06", "place_Å": "-0.10 -0.31 0.46", "neighbours": "2 O at 2.40 to 2.64 Å and 4 Zr at 2.60 to 2.96 Å", "spin_on_each_atom": {"HSE06": 0.452, "DD-PBE0": 0.445, "r²SCAN": 0.434, "PBEsol": 0.403}, "spin_in_its_sphere_in_HSE06": {"s": 0.013, "p": 0.409, "d": 0.02}, "isotropic_a_MHz": {"HSE06": -184, "DD-PBE0": -159, "r²SCAN": -59.5, "PBEsol": -159}, "axial_b_MHz": {"HSE06": -700, "DD-PBE0": -690, "r²SCAN": -674, "PBEsol": -624}, "principal_values_in_HSE06_MHz": [-1585, 529, 503], "axis_of_b_in_HSE06": "0.11 0.94 0.33"}, {"nucleus": "¹⁷O", "count": 1, "place_Å": "0.80 -2.53 0.42", "from_the_nearest_atom_with_the_most_spin_Å": 2.4, "neighbours": "3 Zr at 2.11 to 2.37 Å and 1 Te at 2.40 Å", "spin_on_each_atom": {"HSE06": 0.157, "DD-PBE0": 0.156, "r²SCAN": 0.156, "PBEsol": 0.148}, "spin_in_its_sphere_in_HSE06": {"s": 0.008, "p": 0.132}, "isotropic_a_MHz": {"HSE06": -59.3, "DD-PBE0": -56.6, "r²SCAN": -64.0, "PBEsol": -45.8}, "core's_part_of_a_in_HSE06_MHz": 21.7, "axial_b_MHz": {"HSE06": -25.5, "DD-PBE0": -25.2, "r²SCAN": -25.0, "PBEsol": -22.6}, "principal_values_in_HSE06_MHz": [-110, -34.0, -33.5], "axis_of_b_in_HSE06": "-0.49 0.87 -0.01", "quadrupole_coupling_eQVzz/h_MHz": {"HSE06": 1.96, "DD-PBE0": 1.96, "r²SCAN": 1.93, "PBEsol": 1.95}, "η_in_HSE06": 0.6}, {"nucleus": "⁹¹Zr", "count": 1, "place_Å": "-1.31 2.12 0.33", "from_the_nearest_atom_with_the_most_spin_Å": 2.71, "neighbours": "6 O at 2.04 to 2.31 Å and 1 Te at 2.71 Å", "spin_on_each_atom": {"HSE06": 0.126, "DD-PBE0": 0.125, "r²SCAN": 0.128, "PBEsol": 0.119}, "spin_in_its_sphere_in_HSE06": {"s": 0.017, "p": 0.007, "d": 0.061, "f": 0.001}, "isotropic_a_MHz": {"HSE06": -61.6, "DD-PBE0": -60.0, "r²SCAN": -61.0, "PBEsol": -52.0}, "axial_b_MHz": {"HSE06": -13.8, "DD-PBE0": -13.8, "r²SCAN": -13.7, "PBEsol": -13.0}, "principal_values_in_HSE06_MHz": [-89.2, -49.7, -46.0], "axis_of_b_in_HSE06": "-0.52 0.85 0.11", "quadrupole_coupling_eQVzz/h_MHz": {"HSE06": 25.8, "DD-PBE0": 25.8, "r²SCAN": 25.9, "PBEsol": 25.8}, "η_in_HSE06": 0.93}, {"nucleus": "¹⁷O", "count": 1, "place_Å": "-0.52 1.45 2.39", "from_the_nearest_atom_with_the_most_spin_Å": 2.64, "neighbours": "3 Zr at 2.05 to 2.31 Å", "spin_on_each_atom": {"HSE06": 0.094, "DD-PBE0": 0.094, "r²SCAN": 0.096, "PBEsol": 0.099}, "spin_in_its_sphere_in_HSE06": {"s": 0.003, "p": 0.074}, "isotropic_a_MHz": {"HSE06": -21.1, "DD-PBE0": -19.9, "r²SCAN": -24.9, "PBEsol": -14.5}, "core's_part_of_a_in_HSE06_MHz": 12.5, "axial_b_MHz": {"HSE06": -14.8, "DD-PBE0": -14.8, "r²SCAN": -15.0, "PBEsol": -14.6}, "principal_values_in_HSE06_MHz": [-50.6, -6.37, -6.26], "axis_of_b_in_HSE06": "-0.31 0.63 0.71", "quadrupole_coupling_eQVzz/h_MHz": {"HSE06": -0.62, "DD-PBE0": -0.59, "r²SCAN": -0.53, "PBEsol": -0.48}, "η_in_HSE06": 0.4}, {"nucleus": "¹⁷O", "count": 1, "place_Å": "-1.77 -1.97 -1.19", "from_the_nearest_atom_with_the_most_spin_Å": 2.88, "neighbours": "4 Zr at 2.18 to 2.30 Å and 1 O at 2.51 Å", "spin_on_each_atom": {"HSE06": 0.053, "DD-PBE0": 0.053, "r²SCAN": 0.054, "PBEsol": 0.056}, "spin_in_its_sphere_in_HSE06": {"s": 0.003, "p": 0.034}, "isotropic_a_MHz": {"HSE06": -27.8, "DD-PBE0": -27.2, "r²SCAN": -30.1, "PBEsol": -23.9}, "core's_part_of_a_in_HSE06_MHz": 5.42, "axial_b_MHz": {"HSE06": -6.85, "DD-PBE0": -6.9, "r²SCAN": -7.23, "PBEsol": -7.08}, "principal_values_in_HSE06_MHz": [-41.5, -21.0, -20.9], "axis_of_b_in_HSE06": "0.60 0.59 0.55", "quadrupole_coupling_eQVzz/h_MHz": {"HSE06": -0.68, "DD-PBE0": -0.68, "r²SCAN": -0.69, "PBEsol": -0.66}, "η_in_HSE06": 0.91}, {"nucleus": "¹⁷O", "count": 1, "place_Å": "-2.28 -1.87 1.50", "from_the_nearest_atom_with_the_most_spin_Å": 2.87, "neighbours": "4 Zr at 2.09 to 2.38 Å", "spin_on_each_atom": {"HSE06": 0.014, "DD-PBE0": 0.014, "r²SCAN": 0.014, "PBEsol": 0.014}, "spin_in_its_sphere_in_HSE06": {"s": 0.001, "p": 0.009}, "isotropic_a_MHz": {"HSE06": -8.62, "DD-PBE0": -8.38, "r²SCAN": -9.02, "PBEsol": -7.01}, "core's_part_of_a_in_HSE06_MHz": 1.32, "axial_b_MHz": {"HSE06": -1.88, "DD-PBE0": -1.87, "r²SCAN": -1.99, "PBEsol": -1.78}, "principal_values_in_HSE06_MHz": [-12.4, -6.79, -6.69], "axis_of_b_in_HSE06": "0.78 0.43 -0.47", "quadrupole_coupling_eQVzz/h_MHz": {"HSE06": -1.11, "DD-PBE0": -1.1, "r²SCAN": -1.09, "PBEsol": -1.06}, "η_in_HSE06": 0.49}, {"nucleus": "¹⁷O", "count": 1, "place_Å": "1.19 -1.39 -2.05", "from_the_nearest_atom_with_the_most_spin_Å": 3.03, "neighbours": "3 Zr at 2.07 to 2.22 Å", "spin_on_each_atom": {"HSE06": 0.021, "DD-PBE0": 0.021, "r²SCAN": 0.021, "PBEsol": 0.023}, "spin_in_its_sphere_in_HSE06": {"s": 0.001, "p": 0.012}, "isotropic_a_MHz": {"HSE06": -6.63, "DD-PBE0": -6.45, "r²SCAN": -7.67, "PBEsol": -5.44}, "core's_part_of_a_in_HSE06_MHz": 2.05, "axial_b_MHz": {"HSE06": -2.81, "DD-PBE0": -2.83, "r²SCAN": -2.97, "PBEsol": -2.91}, "principal_values_in_HSE06_MHz": [-12.3, -3.88, -3.75], "axis_of_b_in_HSE06": "-0.41 0.20 0.89", "quadrupole_coupling_eQVzz/h_MHz": {"HSE06": 1.43, "DD-PBE0": 1.37, "r²SCAN": 1.19, "PBEsol": 1.12}, "η_in_HSE06": 0.09}, {"nucleus": "¹⁷O", "count": 1, "place_Å": "0.60 2.85 0.51", "from_the_nearest_atom_with_the_most_spin_Å": 3.24, "neighbours": "3 Zr at 2.05 to 2.18 Å", "spin_on_each_atom": {"HSE06": 0.027, "DD-PBE0": 0.027, "r²SCAN": 0.027, "PBEsol": 0.027}, "spin_in_its_sphere_in_HSE06": {"s": 0.001, "p": 0.012}, "isotropic_a_MHz": {"HSE06": -5.74, "DD-PBE0": -5.58, "r²SCAN": -7.26, "PBEsol": -4.42}, "core's_part_of_a_in_HSE06_MHz": 1.92, "axial_b_MHz": {"HSE06": -2.64, "DD-PBE0": -2.64, "r²SCAN": -2.78, "PBEsol": -2.48}, "principal_values_in_HSE06_MHz": [-11.0, -3.22, -2.98], "axis_of_b_in_HSE06": "-0.28 0.94 0.20", "quadrupole_coupling_eQVzz/h_MHz": {"HSE06": -0.83, "DD-PBE0": -0.8, "r²SCAN": -0.7, "PBEsol": -0.69}, "η_in_HSE06": 0.52}], "agreement_between_methods": {"about": "Each is against HSE06. The overlap is 1 − Σ|s − s′|/Σ(|s| + |s′|) over all atoms, and is 1 where their spins are the same. The counts and the mean are over the shells above that have a principal value of 5 MHz or more in HSE06, and the mean is of the changes' sizes, in the principal value whose axis lies nearest to that of HSE06's largest. DD-PBE0 has nearly HSE06's share of exact exchange in this host, so their agreement is little test.", "DD-PBE0": {"overlap_of_the_atoms'_spins": 0.99, "shells_with_the_same_sign_of_a": "8 of 8", "same_strongest_shell": true, "mean_change_in_the_largest_principal_value_percent": 2}, "r²SCAN": {"overlap_of_the_atoms'_spins": 0.98, "shells_with_the_same_sign_of_a": "8 of 8", "same_strongest_shell": true, "mean_change_in_the_largest_principal_value_percent": 8}, "PBEsol": {"overlap_of_the_atoms'_spins": 0.94, "shells_with_the_same_sign_of_a": "8 of 8", "same_strongest_shell": true, "mean_change_in_the_largest_principal_value_percent": 13}}, "host_crystal": {"space_group": "P2_1/c", "primitive_cell_Å": ["5.1534 0.0000 -0.0098", "0.0000 5.2249 0.0000", "-0.8617 0.0000 5.2606"], "supercell_matrix": [[-1, -2, -1], [1, -2, 1], [-2, 1, 1]], "nearest_image_Å": 12.5}, "run_times": ["a rough start in PBEsol or PBEsol+U, an HSE06 relaxation, and the couplings in HSE06 and then in the three other methods, in VASP (144 atoms): 8,057 s on 16 vCPUs (Intel Xeon)."]}